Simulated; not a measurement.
{"material": "Ir(111) on IrO₂(101) (rutile structure)", "family": "metal films on metallic oxides", "design": {"metal": "Ir(111)", "substrate": "IrO2(101)"}, "interface": "Ir(111) on IrO₂(101) (rutile structure)", "metal_structure": "fcc", "model": "A clean film on a clean face, at 0 K. It is strained to a common cell with at least six of its atoms to a layer, and never to a smaller one or a multiple of that, even where the two lattices match, so it usually meets the face at many different sites. The work of adhesion is the work to part them, or twice the metal's surface energy if that is less. The contact angle follows from it by the Young–Dupré equation.", "method": "r²SCAN+rVV10 with PAW at 450 eV, in the DFT code. The learned potential PET-MAD searched for the face's reconstruction and the film's placing, and DFT relaxed the lowest that it found, with the ceramic's lower half held and the film's outer layers rigid. There is no dipole correction. Each material's crystal and surface energy, and an insulator's band edges, were calculated once beforehand, and aren't among this design's timed runs.", "check_against_measurements": {"summary": "No measurement of wetting was found for these crystals, so the values are unchecked. On insulating oxides and halides, the same method's changes were 0.73 J/m² off, against 0.84 for predicting none.", "properties": {}}, "known_limit": "There is no Hubbard U, and no spin unless the metal is a magnet, so the oxide's metal ions at the cut face may be poorly described.", "work_of_adhesion_J_per_m2": 2.7, "work_to_part_J_per_m2": 2.7, "work_to_part_before_sides_relax_J_per_m2": 3.52, "work_to_part_by_PET_MAD_J_per_m2": 2.29, "given_back_as_sides_relax_J_per_m2": {"film": 0.2, "ceramic": 0.62}, "contact_angle_degrees": 94, "metal_surface_energy_J_per_m2": 2.91, "ceramic_surface_energy_mean_of_both_faces_J_per_m2": 2.29, "first_layer_above_highest_ceramic_atom_angstrom": 1.71, "first_layer_to_nearest_ceramic_atom": {"Ir–O": {"least_angstrom": 1.96, "mean_angstrom": 2.33, "film_atoms": 15, "film_atoms_near_the_least": 10, "near_means_within_angstrom": 0.35}, "Ir–Ir": {"least_angstrom": 2.6, "mean_angstrom": 2.89, "film_atoms": 15, "film_atoms_near_the_least": 10, "near_means_within_angstrom": 0.35}}, "in_the_top_angstrom_of_a_cell_of_the_bare_face": "2 O and 2 Ir", "area_angstrom2": 98.0, "film_principal_strains": [0.0432, -0.0164], "angle_as_laid_between_film_shortest_in_plane_bond_and_face_shortest_repeat_degrees": 7.7, "k_mesh": [4, 2, 1], "crystals": ["IrO₂ is indexed in P42/mnm, with a = 4.473 Å, c = 3.159 Å, as DFT relaxed it. It started from the Crystallography Open Database's entry 2101854, which PET-MAD relaxed first."], "structure_relaxed_by_PET_MAD": {"cell_angstrom": [[-5.476, 4.473, 0.0], [-10.952, -8.946, 0.0], [0.0, 0.0, 28.641]], "elements": ["O", "O", "O", "O", "O", "O", "O", "O", "Ir", "Ir", "Ir", "Ir", "Ir", "Ir", "Ir", "Ir", "O", "O", "O", "O", "O", "O", "O", "O", "O", "O", "O", "O", "O", "O", "O", "O", "Ir", "Ir", "Ir", "Ir", "Ir", "Ir", "Ir", "Ir", "O", "O", "O", "O", "O", "O", "O", "O", "O", "O", "O", "O", "O", "O", "O", "O", "Ir", "Ir", "Ir", "Ir", "Ir", "Ir", "Ir", "Ir", "O", "O", "O", "O", "O", "O", "O", "O", "O", "O", "O", "O", "O", "O", "O", "O", "Ir", "Ir", "Ir", "Ir", "Ir", "Ir", "Ir", "Ir", "O", "O", "O", "O", "O", "O", "O", "O", "Ir", "Ir", "Ir", "Ir", "Ir", "Ir", "Ir", "Ir", "Ir", "Ir", "Ir", "Ir", "Ir", "Ir", "Ir", "Ir", "Ir", "Ir", "Ir", "Ir", "Ir", "Ir", "Ir", "Ir", "Ir", "Ir", "Ir", "Ir", "Ir", "Ir", "Ir", "Ir", "Ir", "Ir", "Ir", "Ir", "Ir", "Ir", "Ir", "Ir", "Ir", "Ir", "Ir", "Ir", "Ir", "Ir", "Ir", "Ir", "Ir", "Ir", "Ir", "Ir", "Ir", "Ir", "Ir", "Ir", "Ir", "Ir", "Ir", "Ir"], "positions_angstrom": [[-10.267, -1.358, 5.5], [-10.267, -5.831, 5.5], [-4.79, 3.115, 5.5], [-4.79, -1.358, 5.5], [-7.529, -0.879, 5.5], [-7.529, -5.352, 5.5], [-13.005, -5.352, 5.5], [-2.052, -0.879, 5.5], [-9.053, -4.578, 6.265], [-14.53, -4.578, 6.265], [-3.577, -0.105, 6.265], [-9.053, -0.105, 6.265], [-6.315, -2.132, 6.265], [-11.792, -2.132, 6.265], [-11.792, -6.605, 6.265], [-6.315, 2.341, 6.265], [-7.952, -3.113, 7.021], [-13.428, -3.113, 7.021], [-2.476, 1.36, 7.021], [-7.952, 1.36, 7.021], [-10.69, -3.597, 7.021], [-10.69, -8.07, 7.021], [-5.214, 0.876, 7.021], [-5.214, -3.597, 7.021], [-6.599, -1.388, 8.056], [-12.076, -1.388, 8.056], [-12.076, -5.862, 8.056], [-6.599, 3.085, 8.056], [-9.337, -0.848, 8.056], [-9.337, -5.322, 8.056], [-14.814, -5.322, 8.056], [-3.861, -0.848, 8.056], [-10.944, -4.452, 8.81], [-10.944, -8.925, 8.81], [-5.468, 0.021, 8.81], [-5.468, -4.452, 8.81], [-8.206, -2.258, 8.81], [-13.682, -2.258, 8.81], [-2.73, 2.215, 8.81], [-8.206, 2.215, 8.81], [-9.815, -3.092, 9.618], [-9.815, -7.565, 9.618], [-4.339, 1.381, 9.618], [-4.339, -3.092, 9.618], [-7.077, -3.618, 9.618], [-12.554, -3.618, 9.618], [-1.601, 0.856, 9.618], [-7.077, 0.856, 9.618], [-8.41, -1.401, 10.621], [-8.391, -5.884, 10.626], [-13.877, -5.87, 10.626], [-2.924, -1.393, 10.613], [-5.676, -0.829, 10.609], [-11.126, -0.851, 10.619], [-11.137, -5.3, 10.639], [-5.664, 3.631, 10.617], [-7.267, -4.489, 11.409], [-12.767, -4.463, 11.432], [-1.806, 0.003, 11.409], [-7.304, 0.013, 11.398], [-10.022, -2.25, 11.425], [-10.019, -6.712, 11.424], [-4.548, 2.233, 11.414], [-4.553, -2.22, 11.389], [-6.201, -3.031, 12.132], [-11.653, -3.06, 12.214], [-11.667, -7.521, 12.143], [-6.202, 1.428, 12.146], [-8.919, -3.692, 12.173], [-14.413, -3.663, 12.16], [-3.449, 0.816, 12.175], [-8.937, 0.836, 12.156], [-10.203, -1.407, 13.229], [-10.162, -5.944, 13.304], [-4.749, 3.014, 13.252], [-4.724, -1.382, 13.189], [-7.495, -0.75, 13.219], [-7.39, -5.313, 13.253], [-12.968, -5.281, 13.263], [-1.992, -0.832, 13.234], [-8.984, -4.508, 14.063], [-14.623, -4.528, 14.052], [-3.616, -0.043, 14.059], [-9.16, 0.026, 14.019], [-6.357, -2.118, 13.955], [-11.769, -2.203, 14.131], [-11.876, -6.689, 14.038], [-6.406, 2.204, 14.024], [-7.997, -2.902, 14.648], [-13.427, -3.138, 14.794], [-2.636, 1.494, 14.675], [-8.077, 1.496, 14.83], [-10.672, -3.774, 14.67], [-10.896, -8.243, 14.708], [-5.342, 0.704, 14.839], [-5.279, -3.53, 14.687], [-16.715, -6.86, 16.519], [-19.544, -3.25, 16.591], [-17.036, -4.196, 16.592], [-19.154, -8.75, 16.512], [-22.19, -5.268, 16.276], [-19.485, -5.951, 16.374], [-21.286, -10.43, 16.508], [-24.245, -6.936, 16.59], [-21.645, -7.797, 16.643], [-23.502, -12.285, 16.619], [-26.437, -8.692, 16.51], [-23.83, -9.609, 16.488], [-25.539, -14.081, 16.576], [-28.447, -10.481, 16.554], [-25.922, -11.305, 16.673], [-17.791, -5.708, 18.671], [-15.222, -6.611, 18.769], [-18.142, -3.014, 18.767], [-20.014, -7.458, 18.741], [-17.458, -8.36, 18.717], [-20.352, -4.796, 18.654], [-22.213, -9.259, 18.755], [-19.632, -10.135, 18.726], [-22.555, -6.521, 18.703], [-24.365, -11.023, 18.798], [-21.852, -11.935, 18.749], [-24.793, -8.362, 18.733], [-26.55, -12.865, 18.792], [-24.002, -13.733, 18.774], [-26.931, -10.137, 18.768], [-18.803, -4.471, 20.927], [-16.247, -5.366, 20.927], [-13.692, -6.26, 20.927], [-20.993, -6.26, 20.927], [-18.438, -7.155, 20.927], [-15.882, -8.05, 20.927], [-23.184, -8.05, 20.927], [-20.628, -8.944, 20.927], [-18.073, -9.839, 20.927], [-25.374, -9.839, 20.927], [-22.819, -10.733, 20.927], [-20.263, -11.628, 20.927], [-27.565, -11.628, 20.927], [-25.009, -12.523, 20.927], [-22.454, -13.417, 20.927], [-16.856, -6.857, 23.141], [-19.776, -3.278, 23.141], [-17.221, -4.173, 23.141], [-19.046, -8.646, 23.141], [-21.967, -5.067, 23.141], [-19.411, -5.962, 23.141], [-21.237, -10.435, 23.141], [-24.157, -6.857, 23.141], [-21.602, -7.751, 23.141], [-23.427, -12.224, 23.141], [-26.348, -8.646, 23.141], [-23.792, -9.541, 23.141], [-25.618, -14.014, 23.141], [-28.538, -10.435, 23.141], [-25.983, -11.33, 23.141]]}, "structure_relaxed_by_DFT": {"cell_angstrom": [[-5.476, 4.473, 0.0], [-10.952, -8.946, 0.0], [0.0, 0.0, 28.641]], "elements": ["O", "O", "O", "O", "O", "O", "O", "O", "Ir", "Ir", "Ir", "Ir", "Ir", "Ir", "Ir", "Ir", "O", "O", "O", "O", "O", "O", "O", "O", "O", "O", "O", "O", "O", "O", "O", "O", "Ir", "Ir", "Ir", "Ir", "Ir", "Ir", "Ir", "Ir", "O", "O", "O", "O", "O", "O", "O", "O", "O", "O", "O", "O", "O", "O", "O", "O", "Ir", "Ir", "Ir", "Ir", "Ir", "Ir", "Ir", "Ir", "O", "O", "O", "O", "O", "O", "O", "O", "O", "O", "O", "O", "O", "O", "O", "O", "Ir", "Ir", "Ir", "Ir", "Ir", "Ir", "Ir", "Ir", "O", "O", "O", "O", "O", "O", "O", "O", "Ir", "Ir", "Ir", "Ir", "Ir", "Ir", "Ir", "Ir", "Ir", "Ir", "Ir", "Ir", "Ir", "Ir", "Ir", "Ir", "Ir", "Ir", "Ir", "Ir", "Ir", "Ir", "Ir", "Ir", "Ir", "Ir", "Ir", "Ir", "Ir", "Ir", "Ir", "Ir", "Ir", "Ir", "Ir", "Ir", "Ir", "Ir", "Ir", "Ir", "Ir", "Ir", "Ir", "Ir", "Ir", "Ir", "Ir", "Ir", "Ir", "Ir", "Ir", "Ir", "Ir", "Ir", "Ir", "Ir", "Ir", "Ir", "Ir", "Ir"], "positions_angstrom": [[-10.267, -1.358, 5.5], [-10.267, -5.831, 5.5], [-4.79, 3.115, 5.5], [-4.79, -1.358, 5.5], [-7.529, -0.879, 5.5], [-7.529, -5.352, 5.5], [-13.005, -5.352, 5.5], [-2.052, -0.879, 5.5], [-9.053, -4.578, 6.265], [-14.53, -4.578, 6.265], [-3.577, -0.105, 6.265], [-9.053, -0.105, 6.265], [-6.315, -2.132, 6.265], [-11.792, -2.132, 6.265], [-11.792, -6.605, 6.265], [-6.315, 2.341, 6.265], [-7.952, -3.113, 7.021], [-13.428, -3.113, 7.021], [-2.476, 1.36, 7.021], [-7.952, 1.36, 7.021], [-10.69, -3.597, 7.021], [-10.69, -8.07, 7.021], [-5.214, 0.876, 7.021], [-5.214, -3.597, 7.021], [-6.599, -1.388, 8.056], [-12.076, -1.388, 8.056], [-12.076, -5.862, 8.056], [-6.599, 3.085, 8.056], [-9.337, -0.848, 8.056], [-9.337, -5.322, 8.056], [-14.814, -5.322, 8.056], [-3.861, -0.848, 8.056], [-10.944, -4.452, 8.81], [-10.944, -8.925, 8.81], [-5.468, 0.021, 8.81], [-5.468, -4.452, 8.81], [-8.206, -2.258, 8.81], [-13.682, -2.258, 8.81], [-2.73, 2.215, 8.81], [-8.206, 2.215, 8.81], [-9.815, -3.092, 9.618], [-9.815, -7.565, 9.618], [-4.339, 1.381, 9.618], [-4.339, -3.092, 9.618], [-7.077, -3.618, 9.618], [-12.554, -3.618, 9.618], [-1.601, 0.856, 9.618], [-7.077, 0.856, 9.618], [-8.403, -1.408, 10.611], [-8.389, -5.889, 10.62], [-13.88, -5.873, 10.622], [-2.925, -1.397, 10.611], [-5.671, -0.821, 10.607], [-11.118, -0.846, 10.614], [-11.143, -5.302, 10.63], [-5.665, 3.64, 10.612], [-7.262, -4.496, 11.398], [-12.772, -4.459, 11.423], [-1.807, 0.008, 11.397], [-7.307, 0.009, 11.396], [-10.015, -2.253, 11.41], [-10.024, -6.714, 11.413], [-4.555, 2.232, 11.408], [-4.556, -2.22, 11.382], [-6.203, -3.033, 12.126], [-11.651, -3.06, 12.197], [-11.667, -7.526, 12.134], [-6.216, 1.427, 12.144], [-8.918, -3.705, 12.141], [-14.41, -3.646, 12.151], [-3.459, 0.818, 12.158], [-8.96, 0.817, 12.142], [-10.191, -1.429, 13.21], [-10.184, -5.929, 13.262], [-4.765, 3.021, 13.228], [-4.741, -1.385, 13.164], [-7.502, -0.752, 13.206], [-7.402, -5.323, 13.216], [-12.976, -5.264, 13.249], [-2.004, -0.819, 13.2], [-9.006, -4.507, 14.006], [-14.638, -4.52, 14.032], [-3.627, -0.047, 14.009], [-9.165, 0.02, 13.99], [-6.366, -2.13, 13.937], [-11.775, -2.228, 14.075], [-11.89, -6.673, 14.028], [-6.42, 2.223, 13.996], [-7.988, -2.94, 14.622], [-13.448, -3.105, 14.763], [-2.628, 1.458, 14.661], [-8.085, 1.498, 14.787], [-10.64, -3.743, 14.671], [-10.902, -8.229, 14.674], [-5.329, 0.736, 14.815], [-5.272, -3.539, 14.659], [-16.697, -6.856, 16.506], [-19.556, -3.215, 16.577], [-17.045, -4.192, 16.552], [-19.139, -8.733, 16.488], [-22.142, -5.212, 16.349], [-19.464, -5.96, 16.348], [-21.279, -10.429, 16.511], [-24.246, -6.923, 16.546], [-21.654, -7.802, 16.61], [-23.5, -12.257, 16.597], [-26.431, -8.68, 16.515], [-23.827, -9.598, 16.522], [-25.533, -14.063, 16.566], [-28.462, -10.472, 16.547], [-25.932, -11.301, 16.623], [-17.809, -5.696, 18.626], [-15.232, -6.587, 18.725], [-18.144, -3.005, 18.74], [-20.033, -7.447, 18.712], [-17.469, -8.352, 18.69], [-20.364, -4.785, 18.593], [-22.232, -9.245, 18.716], [-19.657, -10.119, 18.679], [-22.584, -6.523, 18.662], [-24.393, -11.027, 18.764], [-21.866, -11.922, 18.716], [-24.8, -8.344, 18.701], [-26.556, -12.837, 18.749], [-24.003, -13.72, 18.739], [-26.939, -10.132, 18.719], [-18.813, -4.458, 20.884], [-16.257, -5.353, 20.884], [-13.702, -6.247, 20.884], [-21.003, -6.247, 20.884], [-18.448, -7.142, 20.884], [-15.892, -8.037, 20.884], [-23.194, -8.037, 20.884], [-20.638, -8.931, 20.884], [-18.083, -9.826, 20.884], [-25.384, -9.826, 20.884], [-22.829, -10.721, 20.884], [-20.273, -11.615, 20.884], [-27.575, -11.615, 20.884], [-25.019, -12.51, 20.884], [-22.464, -13.404, 20.884], [-16.866, -6.844, 23.098], [-19.786, -3.265, 23.098], [-17.231, -4.16, 23.098], [-19.056, -8.633, 23.098], [-21.977, -5.055, 23.098], [-19.421, -5.949, 23.098], [-21.247, -10.422, 23.098], [-24.167, -6.844, 23.098], [-21.612, -7.738, 23.098], [-23.437, -12.212, 23.098], [-26.358, -8.633, 23.098], [-23.802, -9.528, 23.098], [-25.628, -14.001, 23.098], [-28.548, -10.422, 23.098], [-25.993, -11.317, 23.098]]}, "run_times": ["search of a film's placings with PET-MAD (156 atoms): 87 s on 16 vCPUs (Intel Xeon).", "r²SCAN+rVV10 relaxation of a slab, 5 runs (60 to 156 atoms): 29 to 620 s each on 16 vCPUs (AMD EPYC)."]}